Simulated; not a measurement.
{"formula": "PoBr", "space_group": "C2/m", "property": "orbital make-up of the electronic states", "method": {"name": "r²SCAN+rVV10, with Löwdin's projections of the states", "program": "our DFT code", "known_error": "In our tests on 61 crystals, our DFT code and VASP agreed within 0.05 eV on a centre and 1 point on a share nine times in ten, but another choice of orbitals often changes a share by 10 to 60% of itself, and typically moves a centre by 0.1 eV, or by 0.3 for an early metal's d and 0.7 for a metal's p."}, "notes": ["Our DFT code projects the states on free atoms' orbitals, made orthogonal by Löwdin's method, and our own script averages over energy, so counts and shares are approximate.", "A shell's centre is the mean energy of the middle 80% of its filled states, over all its element's atoms, and its marks are the means around their 10% and 90% points. Its count includes its share of the bonds, so a formally empty shell has one too.", "Energies are from the valence-band top, and states are counted down to −17 eV. A shell may have gaps between its marks, so its centre is a mean and needn't be a level. Weight in a distant band can pull a mark far out, and the centre too.", "The shares of the highest filled and the lowest empty state are means over any states that are degenerate with them. Those within 0.3 eV can differ, since a flatter band nearby can outweigh that state.", "The rest of the states lies in shells that aren't named, such as most elements' outer s, or in no orbital, as between the atoms.", "These states are calculated without spin–orbit coupling, which would split Br 4p and Po 6p, and could mix or swap the make-up of the band edges.", "The remaining notes are on the crystal's structure and ground state.", "Nearly all the compounds of Po from which the hull is built are copies of like elements' compounds, so a missing competing phase is likelier than usual.", "The ground state's two gaps alone don't show whether spin–orbit coupling has inverted the bands.", "Without spin–orbit coupling, the gap in r²SCAN+rVV10 of a compound of Pb, Bi or Po can be far wider than the real one, as it is in PbTe and Bi₂Te₃.", "With spin–orbit coupling a gap in r²SCAN+rVV10 is usually too narrow, unless the bands are inverted, so it needn't be nearer the real one than the gap without."], "values": {"filled_shells": {"Po 6p": {"electrons_per_atom": 3.6, "centre_eV": -2.97, "lower_mark_eV": null, "upper_mark_eV": -0.7}, "Br 4p": {"electrons_per_atom": 5.4, "centre_eV": -2.1, "lower_mark_eV": -4.2, "upper_mark_eV": -0.8}}, "shares_within_0.3_eV_of_the_valence_band_top_percent": {"Po 6p": 59, "Br 4p": 38, "the rest": 3}, "shares_within_0.3_eV_of_the_conduction_band_bottom_percent": {"Po 6p": 76, "Br 4p": 14, "the rest": 10}, "shares_of_the_highest_filled_state_percent": {"Po 6p": 62, "Br 4p": 37, "the rest": 2}, "shares_of_the_lowest_empty_state_percent": {"Po 6p": 77, "Br 4p": 12, "the rest": 11}}, "structure": {"cell": {"a": 14.548, "b": 4.265, "c": 11.089, "beta": 126.48}, "sites": [["Po", "4i", 0.0745, 0, 0.344], ["Po", "4i", 0.298, 0, 0.7002], ["Br", "4i", 0.1083, 0, 0.9459], ["Br", "4i", 0.3586, 0, 0.3171]], "relaxed_in": "r²SCAN+rVV10", "starting_structure": "a guess, made by putting other elements into another crystal's structure, with its cell estimated from like compounds, by learned potentials and a fit to DFT's volumes"}, "ground_state": {"method": "r²SCAN+rVV10", "program": "our DFT code", "energy_above_hull_meV_per_atom": 18, "magnetic_order": "none"}, "notes_on_the_results": {"notes": ["Part of Po 6p lies far down, among the s bands, which pull its lower mark down to −6.5 eV, so that isn't given as a value."]}, "run_times": {"this_property": ["Our DFT code, r²SCAN+rVV10 single point with density of states (8 atoms, 7×7×7 k-mesh, 14×14×14 k-mesh for the density of states): 89 s on 16 vCPUs (Intel Xeon)."]}}